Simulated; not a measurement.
{"formula": "Y3Mg3CuZnGa", "space_group": "P-6", "property": "optical response and colour of a metal", "method": {"name": "r²SCAN", "program": "dft", "known_error": "In our tests on 21 metals, its reflectance near 633 nm missed the measured one by 4 percentage points in the median, but by 19 to 28 in copper, TiN and AuAl₂, and in an earlier test by 38 in VN."}, "notes": ["The spectrum is that of independent particles, without local fields or spin–orbit coupling. The free electrons' damping isn't calculated, but taken as 0.1 eV. The transitions between bands are smeared by 0.1 eV, and their lifetimes, which would smooth peaks and dips, are left out.", "A reflectance is a flat surface's at normal incidence, and the colour is that of its mirror reflection in daylight. They and ε are means over polarisations. The film is free-standing and has that mean ε, and the sunlight is AM1.5G. The sphere is far smaller than the wavelength, and a value for a range is a mean over photon energy.", "The lowest plasmon is taken as the first energy at which ε₁ rises through zero with an ε₂ under 2, or under 5 if that zero is sharp. The strongest peak of energy loss can lie far higher. Over 8 eV ε₁ often grazes zero, so the plasmon can be many eV wide, and another zero could have counted. Its energy hasn't been tested against measurement."], "values": {"unscreened_plasma_energy_of_free_electrons_eV": 3.15, "least_unscreened_plasma_energy_over_polarisations_eV": 2.58, "polarisation_of_plasmon_and_onset": "along c", "lowest_plasmon_eV": 12.5, "interband_onset_eV": null, "reflectance_percent": {"450 nm": 54, "550 nm": 65, "633 nm": 60, "650 nm": 60}, "permittivity_at_633_nm": {"ε1": -6.5, "ε2": 21}, "interband_ε2": {"0.5 eV": 75, "0.75 eV": 47, "1 eV": 36, "1.25 eV": 25, "1.5 eV": 23, "2 eV": 21, "3 eV": 8.1, "5 eV": 6.9}, "plasmonic_quality_−ε1/ε2_at_633_nm": 0.31, "colour_CIELAB": {"L*": 84, "a*": -6, "b*": 8, "C*": 9}, "sunlight_absorbed_by_an_opaque_piece_percent": 38, "daylight_through_a_10_nm_film_percent": 26, "width_of_hyperbolic_range_eV": 0.0, "absorption_of_a_small_sphere_in_water_um2_per_um3": {"400 to 700 nm": 22, "700 to 1350 nm": 5.7}, "mean_interband_ε2_from_800_to_2500_nm": 38}, "structure": {"cell": {"a": 7.307, "c": 4.313}, "sites": [["Y", "3j", 0.4145, 0.0047, 0], ["Mg", "3k", 0.0011, 0.7605, 0.5], ["Cu", "1a", 0, 0, 0], ["Zn", "1d", "1/3", "2/3", 0.5], ["Ga", "1f", "2/3", "1/3", 0.5]], "relaxed_in": "r²SCAN", "starting_structure": "a calculated one from the Open Quantum Materials Database"}, "ground_state": {"method": "r²SCAN", "program": "dft", "energy_above_hull_meV_per_atom": 4, "magnetic_order": "none"}, "notes_on_the_results": {"notes": ["The free electrons' plasma energy is 3.15 eV (2.6 across c and 4.1 along c). The plasmon is given for light polarised along c, where the crystal conducts best. That polarisation's ε₁ first rises through zero at 3.31 eV, but with an ε₂ of 5.7 that is too damped to count as a plasmon. The lowest zero that is sharp, or has little loss, is the plasmon at 12.50 eV.", "Up to 8 eV, the mean ε₂ of the transitions between bands has a local peak of 7.3 at 4.8 eV. For light polarised along c, the ε₂ of the transitions between bands is already over 1 at 0.3 eV, the lowest energy that is looked at, so no onset is given. A clear window, in which it stays under 1 just above the plasmon, is looked for only where the plasmon lies under 5 eV.", "At 633 nm, by axis, ε is −8.5 + 25i across c and −2.6 + 13i along c. Depending on the polarisation, it reflects 64% across c and 51% along c, a contrast of 13 points.", "Between 0.5 and 5 eV, a small sphere of it in water absorbs with its most prominent peak at 3.76 eV, where its cross-section for each volume is 66 μm² per μm³ and ε is −2.3 + 4.6i for the polarisation that absorbs most. The sphere's plasmon needs ε₁ near −3.5 and a small ε₂.", "From 3.32 eV to 3.85 eV, ε₁ is negative for one polarisation and positive for another, and that is the widest of several such stretches. But to count as hyperbolic it has to be larger in size than ε₂ in both, and no such range is 0.05 eV wide. Within that stretch it comes nearest at 3.56 eV, where ε is −3.9 + 5.3i across c and 3.2 + 6.9i along c."]}, "run_times": {"this_property": ["r²SCAN single point with independent-particle optics (9 atoms, 360 k-points, 127 bands, k·p interpolation between the k-points): 92 s on 4 vCPUs (AMD EPYC)."]}}